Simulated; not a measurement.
{"material": "amorphous In₂O₃", "defect": "interstitial Ni", "method": "These results are calculated by density functional theory, in the hybrid HSE06 unless a key names another functional. The film is modelled by 6 periodic cells, with no surface, which were chosen from 8 for a low energy and a wide gap. First the learned potential PET-MAD-S 1.6 quenched them from the melt at about 60 K/ps, with springs to keep hot anions from pairing. r²SCAN then aged each by keeping whichever of over 100 local disturbances lowered it, and r²SCAN+rVV10 relaxed it to zero stress. Plain r²SCAN then relaxed its atoms once more. Each site is a random hollow of a cell. The film only relaxes about the defect, and isn't melted or annealed with it, so an impurity that was there during growth may be bonded otherwise. The search can move the defect by a bond or more, and to another place at each charge. Our plane-wave PAW DFT code relaxed each charge at fixed volume and spin, first in r²SCAN (500 eV) from distorted starts and from the neighbouring charges' structures, and then in HSE06 (450 eV) from the best of those, and at some sites also from the bond that two holes make in the cell with nothing added, at the k-point (¼, ¼, ¼), with Γ too for the band edges. Spin–orbit coupling and zero-point motion are left out. Charged cells have Kumagai and Oba's correction, and vertical levels that of Gake et al., both in our own code, with the film's dielectric constants from perturbation theory in r²SCAN, at Γ in one to three of its cells. A carrier that is trapped away from the defect gets a point charge of its own, even in a neutral cell. Where such a neutral has one pair and no spin, the defect's point charge is shifted by the dipole of the ions' moves. With a distant carrier the correction is rough, and can be off by more than the error stated below.", "known_error": "In our tests, mostly on vacancies, H and main-group guests in oxides and nitrides, a site's thermodynamic level in HSE06 moved by 0.05 eV in VASP at the same structures (root mean square), by 0.2 in a cell four times as large, and by 0.2 with 60% more starts, which moved a mean of six sites by 0.1. Most hardly moved, and a few by 1 eV or more. Those starts moved HSE06's vertical levels by 0.4 eV, and formation energies in both HSE06 and r²SCAN by 0.2, apart from two sites in Si₃N₄. Where we compared them, HSE06's gaps of such cells lay from about 1.5 eV under measured ones (SiO₂ and AlN) to about 1 over (Nb₂O₅), so whether a level near an edge is in a real film's gap isn't settled.", "check_against_measurements": "In HSE06, eleven vertical levels in amorphous oxides were 0.9 eV from measured absorption, photoemission and detrapping energies (root mean square), which misses our bar of 0.6, though an absorption also has the attraction that these leave out. The error in a change was 1.2 eV, against 2.1 for predicting none. HSE06's thermodynamic levels in two silicate glasses failed against redox potentials in melts: under 80% of pairs were in order, and changes were worse than predicting none. A melt compensates each charge and these cells don't, and the errors follow the defect's charge, by about 1 eV for each unit.", "definitions": "A level is the Fermi level at which two relaxed charges are equal in energy, whatever barrier lies between them. A vertical level keeps the atoms of its first charge, and has no attraction between electron and hole. Each method's edges are its own highest filled and lowest empty levels of the same cell with nothing added. They can be tail states, and they and the film's own traps can lie on the miscoordinated atoms that a fast quench leaves. U is the level at which a charge gains an electron less that at which it loses one. It is given only at sites where every carrier is on or beside the defect, and the spin on the Ni changes in both steps with no bond between anions made or broken, so its mean needn't be the difference of the mean levels. A carrier counts as spread if under about half of it lies in a sphere of 15 atoms' volume. So small a cell can't hold a shallow, hydrogen-like state. A state with no unpaired electron is spin-restricted. Some vertical levels' final states were also tried with two unpaired electrons, of parallel or opposed spins, and the lowest that is on or beside the defect counts. Each method has its own state of each charge, which is the lowest that it found before any correction, except that one with a spread carrier has to be 0.7 eV lower to count, and one with a carrier trapped elsewhere 0.5 eV. Charges that weren't tried can be lower, as the film itself can trap further carriers. A bond is any contact within 0.45 Å of the covalent radii's sum that no third atom bridges at over 80°. But two cations, or two anions, that have two N or O neighbours in common count as bonded only if they share a filled orbital near the gap. Formation energies have the Fermi level at the method's own valence edge, and exchange atoms with fcc Ni. They leave out what the glass itself gained, where undoing the defect shows a gain. If the Ni held all the change, its formal valence would be the charge. An atom's spin or share is that in its Voronoi cell. Where a state lists contacts between the film's cations, two that have an N or O neighbour in common appear only if they share a filled orbital near the gap. A real bond can be missing from that list.", "charges_tried": ["+4", "+3", "+2", "+1", "0"], "site": "2 of 6", "place_angstrom": [5.65, 0.05, 4.07], "the_host_cells_atoms_by_number_of_bonds_in_r2scan": {"In": {"5": 19, "6": 22, "7": 1}, "O": {"3": 18, "4": 45}}, "structure_before_relaxing_made_from_the_r2scan_host": {"lattice_angstrom": [[11.011, 0.068, -0.165], [0.068, 11.144, -0.133], [-0.165, -0.133, 11.095]], "positions_angstrom": {"In1": [7.03, -0.02, 6.07], "In2": [4.35, 1.04, 2.38], "In3": [1.5, 3.74, 6.11], "In4": [4.07, 0.59, 5.66], "In5": [9.76, 1.9, 5.85], "In6": [2.06, 3.99, 1.46], "In7": [8.96, 6.76, 9.19], "In8": [4.43, 3.68, 4.16], "In9": [1.28, 1.37, 3.25], "In10": [10.32, 9.56, 10.02], "In11": [4.22, 0.92, 9.65], "In12": [7.34, 2.62, 3.41], "In13": [8.69, 1.76, 9.04], "In14": [-0.02, 4.13, 9.11], "In15": [7.25, 8.34, 1.1], "In16": [4.7, 8.83, 3.57], "In17": [3.18, 4.11, 9.5], "In18": [10.09, 4.4, 3.82], "In19": [7.63, 0.73, 0.72], "In20": [4.25, 5.98, 6.35], "In21": [1.49, 9.85, 4.96], "In22": [9.9, 9.94, 6.85], "In23": [6.92, 6.03, 3.45], "In24": [5.56, 6.45, 9.33], "In25": [1.92, 6.56, 4.07], "In26": [0.68, 6.75, 7.15], "In27": [6.13, 3.58, 0.26], "In28": [6.62, 7.95, 6.31], "In29": [1.81, 6.92, 10.54], "In30": [9.26, 10.92, 3.19], "In31": [5.74, 3.12, 7.5], "In32": [9.79, 3.22, 0.81], "In33": [9.64, 7.81, 4.27], "In34": [10.13, 6.5, 1.19], "In35": [7.06, 9.64, 9.37], "In36": [8.12, 4.97, 6.66], "In37": [1.24, 9.05, 1.87], "In38": [1.43, 0.95, 7.62], "In39": [1.14, 0.89, 10.77], "In40": [4.53, 5.98, 1.22], "In41": [3.15, 8.77, 7.74], "In42": [4.33, 9.76, 0.11], "O43": [5.11, 10.19, 2.05], "O44": [9.52, 5.24, 10.54], "O45": [8.65, 11.01, 9.92], "O46": [2.85, 0.16, 3.95], "O47": [2.54, 7.28, 6.13], "O48": [4.61, 4.86, 8.09], "O49": [2.59, 8.57, 3.64], "O50": [8.52, 7.2, 2.42], "O51": [8.08, 10.14, 1.71], "O52": [0.18, 7.49, 3.02], "O53": [2.35, 1.99, 9.32], "O54": [7.79, 3.33, 7.94], "O55": [5.53, 1.05, 7.16], "O56": [5.88, -0.08, 10.57], "O57": [8.72, 9.61, 4.87], "O58": [3.71, 6.19, 10.29], "O59": [3.35, 0.65, 0.51], "O60": [6.16, 1.99, 1.69], "O61": [5.39, 7.1, 4.83], "O62": [9.91, 8.45, 8.28], "O63": [7.83, 2.53, 10.87], "O64": [9.98, 5.62, 7.68], "O65": [8.27, 4.38, 2.69], "O66": [6.4, 5.63, 0.02], "O67": [8.12, 6.62, 5.2], "O68": [0.27, 2.66, 4.56], "O69": [1.69, 4.87, 7.91], "O70": [3.0, 2.7, 2.93], "O71": [0.55, 10.55, 0.57], "O72": [0.06, 2.7, 7.42], "O73": [5.48, 9.96, 5.2], "O74": [7.41, 9.51, 7.35], "O75": [1.59, 7.82, 8.71], "O76": [5.72, 7.46, 2.23], "O77": [2.99, 4.85, 5.04], "O78": [5.36, 1.8, 4.26], "O79": [8.74, 3.63, 5.21], "O80": [0.32, 10.54, 3.27], "O81": [2.81, 2.13, 6.41], "O82": [2.68, 5.85, 2.25], "O83": [4.92, 7.66, 7.63], "O84": [0.08, 0.13, 6.09], "O85": [0.31, 5.56, 5.18], "O86": [8.73, 0.65, 7.25], "O87": [5.87, 4.4, 5.75], "O88": [5.76, 8.32, 10.48], "O89": [10.94, 4.69, 1.92], "O90": [8.12, 1.07, 4.62], "O91": [10.43, 2.46, 10.0], "O92": [9.04, 1.66, 2.17], "O93": [0.21, 7.83, 0.25], "O94": [3.97, 3.93, 0.47], "O95": [3.68, 10.12, 9.2], "O96": [0.08, 8.41, 5.86], "O97": [0.82, 2.22, 1.38], "O98": [8.41, 8.28, 10.51], "O99": [1.36, 4.76, 10.62], "O100": [7.26, 6.47, 7.96], "O101": [0.39, 10.95, 8.88], "O102": [2.91, 8.42, 0.78], "O103": [5.14, 2.74, 9.5], "O104": [5.55, 4.65, 2.72], "O105": [2.72, 10.44, 6.56], "Ni106": [5.65, 0.05, 4.07]}}, "gap_in_hse06_ev": 2.09, "gap_in_r2scan_ev": 1.08, "levels": [{"charges": "+4/+3", "above_valence_edge_in_hse06_ev": 0.77, "below_conduction_edge_in_hse06_ev": 1.32, "above_valence_edge_in_r2scan_ev": -0.41, "notes_on_hse06": ["Here a carrier lies mainly on the film's atoms beyond the defect's first neighbours at charge +4, in a trap that the film has anyway or that the defect made."]}, {"charges": "+3/+2", "above_valence_edge_in_hse06_ev": 0.69, "below_conduction_edge_in_hse06_ev": 1.4, "above_valence_edge_in_r2scan_ev": 0.37}, {"charges": "+2/+1", "above_valence_edge_in_hse06_ev": 2.33, "below_conduction_edge_in_hse06_ev": -0.24, "above_valence_edge_in_r2scan_ev": 1.45, "notes_on_hse06": ["Here it lies above the conduction edge, so charge +1 is at best metastable."]}, {"charges": "+1/0", "above_valence_edge_in_hse06_ev": null, "below_conduction_edge_in_hse06_ev": null, "notes_on_hse06": ["Here there is no value, as a carrier is spread over the cell at charge 0."]}, {"charges": "+4/+2", "above_valence_edge_in_hse06_ev": 0.73, "below_conduction_edge_in_hse06_ev": 1.36, "above_valence_edge_in_r2scan_ev": -0.02, "notes_on_hse06": ["Here a carrier lies mainly on the film's atoms beyond the defect's first neighbours at charge +4, in a trap that the film has anyway or that the defect made."]}], "vertical_levels": [{"from_charge": "+3", "to_charge": "+2", "above_valence_edge_in_hse06_ev": 1.54, "below_conduction_edge_in_hse06_ev": 0.55}, {"from_charge": "+1", "to_charge": "+2", "above_valence_edge_in_hse06_ev": 1.32, "below_conduction_edge_in_hse06_ev": 0.77}], "u_by_charge_in_hse06_ev": {"+2": 1.64}, "states_in_hse06": [{"charge": "+4", "unpaired_electrons": 2, "carriers": "some trapped elsewhere in the film", "lowest_of_the_charges_tried_at_fermi_levels": "below 0.73 eV", "formation_energy_in_r2scan_ev": -2.33, "correction_included_in_hse06_ev": 2.17, "bonds_of_the_added_Ni": "O at 1.95, O at 1.98, O at 1.98, O at 2.14 Å", "new_bonds_between_anions": ["O94–O103 at 1.44 Å"], "atoms_with_most_spin": [{"atom": "Ni106", "spin": 1.72}], "trapped_pairs": [{"what": "two holes, in a new bond", "mainly_on": [{"atom": "O94", "from_the_added_atom_angstrom": 5.7, "bonds": "O at 1.45, In at 2.19, In at 2.20 Å"}, {"atom": "O103", "from_the_added_atom_angstrom": 5.9, "bonds": "O at 1.45, In at 2.06, In at 2.23 Å"}]}], "other_minima": [{"uncorrected_energy_over_this_in_hse06_ev": 0.63, "unpaired_electrons": 2}, {"uncorrected_energy_over_this_in_hse06_ev": 0.79, "unpaired_electrons": 0, "carriers": "on or beside the defect"}, {"uncorrected_energy_over_this_in_hse06_ev": 1.34, "unpaired_electrons": 4}], "unpaired_electrons_tried_in_either_method": [0, 2, 4], "starts": {"HSE06": 4, "r²SCAN": 21}, "largest_force_ev_per_angstrom": 0.034, "relaxed_positions_of_atoms_that_moved_over_0.15_angstrom": {"In1": [6.92, 0.0, 6.35], "In2": [4.2, 1.19, 2.26], "In4": [3.96, 0.71, 5.6], "In6": [1.81, 4.1, 1.53], "In8": [4.35, 3.79, 4.03], "In11": [4.3, 0.86, 9.52], "In12": [7.28, 2.57, 3.62], "In15": [7.28, 8.14, 1.07], "In16": [4.59, 8.81, 3.7], "In17": [3.09, 4.1, 9.34], "In18": [9.94, 4.36, 3.78], "In23": [6.81, 6.07, 3.55], "In27": [6.6, 4.01, 0.81], "In28": [6.68, 7.76, 6.48], "In32": [9.88, 2.98, 0.83], "In36": [8.3, 4.94, 6.71], "In40": [4.42, 6.41, 1.31], "O43": [4.96, 10.32, 2.18], "O44": [9.63, 5.37, 10.45], "O51": [7.73, 10.18, 1.97], "O55": [5.38, 1.13, 7.22], "O58": [3.73, 5.97, 10.4], "O63": [7.88, 2.63, 10.97], "O65": [7.99, 4.35, 2.75], "O66": [6.55, 5.99, 0.21], "O70": [2.98, 2.85, 2.73], "O71": [0.7, 10.52, 0.58], "O73": [5.54, 10.25, 4.92], "O74": [7.25, 9.47, 7.43], "O76": [5.73, 7.62, 2.39], "O79": [8.64, 3.49, 5.19], "O85": [0.16, 5.54, 5.12], "O87": [5.75, 4.4, 5.6], "O89": [10.76, 4.62, 1.89], "O90": [7.84, 0.81, 4.59], "O94": [4.99, 3.55, -0.59], "O98": [8.49, 8.35, 10.61], "O102": [3.11, 8.31, 0.82], "O103": [5.45, 2.57, 9.51], "O104": [5.35, 4.86, 2.53], "Ni106": [6.38, -0.24, 3.42]}}, {"charge": "+3", "unpaired_electrons": 1, "carriers": "on or beside the defect", "formation_energy_in_r2scan_ev": -2.75, "correction_included_in_hse06_ev": 1.47, "bonds_of_the_added_Ni": "O at 1.77, O at 1.81, O at 1.87, O at 1.88 Å", "atoms_with_most_spin": [{"atom": "Ni106", "spin": 0.9}], "other_minima": [{"uncorrected_energy_over_this_in_hse06_ev": 0.34, "unpaired_electrons": 1}, {"uncorrected_energy_over_this_in_hse06_ev": 0.62, "unpaired_electrons": 3}, {"uncorrected_energy_over_this_in_hse06_ev": 1.51, "unpaired_electrons": 1, "carriers": "some spread over the cell"}], "unpaired_electrons_tried_in_either_method": [1, 3], "starts": {"HSE06": 4, "r²SCAN": 26}, "largest_force_ev_per_angstrom": 0.041, "relaxed_positions_of_atoms_that_moved_over_0.15_angstrom": {"In1": [7.16, 0.01, 6.14], "In10": [10.25, 9.53, 10.17], "In15": [7.17, 7.65, 0.82], "In16": [4.52, 8.64, 3.54], "In22": [10.25, 10.07, 7.17], "In30": [9.45, 11.06, 3.06], "O43": [5.29, 10.18, 2.22], "O51": [7.91, 10.2, 1.83], "O57": [8.36, 9.59, 4.28], "O62": [9.81, 8.53, 8.41], "O65": [8.2, 4.34, 2.82], "O73": [5.83, 10.02, 4.72], "O74": [7.25, 9.51, 7.32], "O96": [-0.12, 8.51, 5.88], "Ni106": [6.78, -1.18, 3.36]}}, {"charge": "+2", "unpaired_electrons": 2, "carriers": "on or beside the defect", "lowest_of_the_charges_tried_at_fermi_levels": "above 0.73 eV", "formation_energy_in_r2scan_ev": -2.38, "correction_included_in_hse06_ev": 0.77, "bonds_of_the_added_Ni": "O at 1.98, O at 2.01, O at 2.07, O at 2.12, O at 2.15 Å", "atoms_with_most_spin": [{"atom": "Ni106", "spin": 1.71}], "other_minima": [{"uncorrected_energy_over_this_in_hse06_ev": 0.15, "unpaired_electrons": 2}], "unpaired_electrons_tried_in_either_method": [0, 2], "starts": {"HSE06": 2, "r²SCAN": 15}, "largest_force_ev_per_angstrom": 0.019, "relaxed_positions_of_atoms_that_moved_over_0.15_angstrom": {"In1": [7.01, -0.04, 6.22], "In2": [4.12, 1.2, 2.21], "In12": [7.36, 2.78, 3.35], "In28": [6.71, 7.78, 6.46], "In36": [8.26, 4.93, 6.73], "O43": [4.97, 10.29, 2.13], "O46": [2.71, 0.21, 3.9], "O51": [7.74, 10.26, 1.99], "O62": [9.76, 8.51, 8.32], "O73": [5.58, 10.19, 4.83], "O74": [7.2, 9.49, 7.4], "O78": [5.23, 1.7, 4.12], "O90": [7.83, 1.01, 4.51], "O104": [5.67, 4.58, 2.81], "Ni106": [6.29, 0.01, 3.38]}}, {"charge": "+1", "unpaired_electrons": 1, "carriers": "on or beside the defect", "formation_energy_in_r2scan_ev": -0.93, "correction_included_in_hse06_ev": 0.27, "bonds_of_the_added_Ni": "O at 2.00, O at 2.05, O at 2.06, O at 2.11 Å", "atoms_with_most_spin": [{"atom": "Ni106", "spin": 1.01}], "other_minima": [{"uncorrected_energy_over_this_in_hse06_ev": 0.16, "unpaired_electrons": 3, "carriers": "some away from the defect"}], "unpaired_electrons_tried_in_either_method": [1, 3], "starts": {"HSE06": 2, "r²SCAN": 16}, "largest_force_ev_per_angstrom": 0.019, "relaxed_positions_of_atoms_that_moved_over_0.15_angstrom": {"In10": [10.24, 9.53, 10.15], "In16": [4.61, 8.69, 3.57], "In22": [10.21, 10.06, 7.13], "In30": [9.37, 11.04, 3.11], "O55": [5.63, 1.07, 7.05], "O57": [8.48, 9.64, 4.5], "O73": [5.59, 10.04, 4.97], "O79": [8.87, 3.68, 5.35], "Ni106": [6.73, -1.07, 3.45]}}, {"charge": "0", "unpaired_electrons": 2, "carriers": "some spread over the cell", "bonds_of_the_added_Ni": "O at 2.00, O at 2.06, O at 2.06, O at 2.10 Å", "atoms_with_most_spin": [{"atom": "Ni106", "spin": 1.04}], "unpaired_electrons_tried_in_either_method": [0, 2], "starts": {"HSE06": 2, "r²SCAN": 19}, "largest_force_ev_per_angstrom": 0.018, "relaxed_positions_of_atoms_that_moved_over_0.15_angstrom": {"In10": [10.24, 9.53, 10.14], "In16": [4.61, 8.68, 3.57], "In22": [10.21, 10.06, 7.12], "In30": [9.37, 11.03, 3.1], "O57": [8.48, 9.64, 4.5], "O73": [5.59, 10.04, 4.98], "O79": [8.86, 3.68, 5.33], "Ni106": [6.73, -1.08, 3.45]}}]}